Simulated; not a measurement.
{"formula": "La4Rh3Pd", "space_group": "Pmm2", "property": "electric field gradients and quadrupole couplings", "method": {"name": "r²SCAN", "program": "our DFT code", "known_error": "In our tests on 74 crystals, 83 quadrupole couplings of various elements lay typically 10% from the measured ones, and within 25% four times in five, though small ones can be far off."}, "notes": ["The gradients are for atoms at rest. Vzz is the tensor's principal value of largest size. A coupling is the size of eQVzz/h, for the isotope's tabulated quadrupole moment Q (Stone, IAEA, INDC(NDS)-0833, 2021). A site's number counts its element's sites in the structure's order.", "The gradient at Pd is what is left of large parts that cancel. In our repeats of gradients over 0.3 × 10²¹ V/m² that passed our other checks, our DFT code's and VASP's sizes differed by over a quarter at 3 of 36 sites of Pd and 12 of 55 of Pt."], "caution": "Some of these results are doubtful; see the notes after them.", "structure": {"cell": {"a": 3.998, "b": 4.278, "c": 11.244}, "sites": [["La", "1a", 0, 0, 0], ["La", "1b", 0, 0.5, 0.2832], ["La", "1c", 0.5, 0, 0.5024], ["La", "1d", 0.5, 0.5, 0.7697], ["Rh", "1a", 0, 0, 0.7369], ["Rh", "1b", 0, 0.5, 0.5491], ["Rh", "1c", 0.5, 0, 0.2315], ["Pd", "1d", 0.5, 0.5, 0.0576]], "relaxed_in": "r²SCAN", "starting_structure": "a calculated one from the Alexandria database"}, "values": {"sites": {"La1": {"Vzz_1e21_V_per_m2": -2.02, "asymmetry": 0.29, "Vzz_axis": "along a", "isotope": "139La", "quadrupole_coupling_size_MHz": 10.1, "highest_NQR_line_MHz": 2.14}, "La2": {"Vzz_1e21_V_per_m2": -2.93, "asymmetry": 0.07, "Vzz_axis": "along a", "isotope": "139La", "quadrupole_coupling_size_MHz": 14.6, "highest_NQR_line_MHz": 3.12}, "La3": {"Vzz_1e21_V_per_m2": -4.22, "asymmetry": 0.19, "Vzz_axis": "along a", "isotope": "139La", "quadrupole_coupling_size_MHz": 21.0, "highest_NQR_line_MHz": 4.48}, "La4": {"Vzz_1e21_V_per_m2": -2.79, "asymmetry": 0.9, "Vzz_axis": "along a", "isotope": "139La", "quadrupole_coupling_size_MHz": 13.9, "highest_NQR_line_MHz": 2.72}, "Rh1": {"Vzz_1e21_V_per_m2": 3.95, "asymmetry": 0.61}, "Rh2": {"Vzz_1e21_V_per_m2": 4.7, "asymmetry": 0.08}, "Rh3": {"Vzz_1e21_V_per_m2": 3.56, "asymmetry": 0.22}, "Pd": {"Vzz_1e21_V_per_m2": 8.51, "asymmetry": 0.69, "isotope": "105Pd", "quadrupole_coupling_size_MHz": 136, "highest_NQR_line_MHz": 37.8}}}, "ground_state": {"method": "r²SCAN", "program": "our DFT code", "energy_above_hull_meV_per_atom": 23, "magnetic_order": "none"}, "notes_on_the_results": {"notes": ["At Rh1, Rh2, Rh3 and Pd, a coarser mesh of k-points may change the gradient by up to a quarter, or by 0.04 × 10²¹ V/m² where it is small.", "Where the asymmetry is near 1, Vzz's sign and axis say little."]}, "run_times": {"this_property": ["Our DFT code, r²SCAN single point with electric field gradients, 2 runs (8 atoms): 23 s (968 k-points) and 44 s (2,100 k-points) on 16 vCPUs (AMD EPYC)."]}}